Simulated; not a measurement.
{"formula": "SrCa3Sn2", "space_group": "Pmc2_1", "property": "second-order optical susceptibility", "method": {"name": "r²SCAN perturbation theory to third order, for the electrons at low frequency with the ions held", "program": "The DFT code, with our own scripts for the figures over directions", "known_error": "The error of these figures isn't known, since our tests against measurement counted no such run."}, "notes": ["The response has local fields but no excitons, and keeps r²SCAN's own gap, which is about 0.5 eV on its k-mesh, though a mesh can miss the band edges.", "The values leave out spin–orbit coupling."], "caution": "Some of these results are doubtful; see the notes after them.", "structure": {"cell": {"a": 5.112, "b": 9.569, "c": 8.234}, "sites": [["Sr", "2a", 0, 0.0662, 0], ["Ca", "2a", 0, 0.3252, 0.3697], ["Ca", "2b", 0.5, 0.1828, 0.6722], ["Ca", "2b", 0.5, 0.4293, 0.0441], ["Sn", "2a", 0, 0.3606, 0.7614], ["Sn", "2b", 0.5, 0.144, 0.2793]], "relaxed_in": "r²SCAN", "starting_structure": "a calculated one from the Alexandria database"}, "values": {"powder_d_pm_per_V": null, "largest_d_with_pump_and_harmonic_polarised_alike_pm_per_V": null}, "ground_state": {"method": "r²SCAN", "program": "dft", "energy_above_hull_meV_per_atom": 6, "magnetic_order": "none"}, "notes_on_the_results": {"notes": ["This run failed a check, so its figures are only in these notes, as calculated, and aren't given as values. In r²SCAN the least direct gap is only 0.51 eV, under our limit of 0.7 eV, below which a response of third order depends strongly on the gap, and may not be converged.", "d = χ⁽²⁾/2 in pm/V, with x, y and z along a, b and c: d₃₃ = −55.8, d₃₂ = −37.3, d₃₁ = −10.1, and symmetry gives the rest.", "Kurtz and Perry's root mean square over orientations, as for a powder, is 39.5 pm/V. With the pump and its harmonic polarised alike, d reaches 60.8 pm/V, at θ = 35° from z and φ = 90° from x.", "The electrons' refractive index at low frequency is 3.632 for light polarised along a, 3.657 along b and 3.763 along c. Miller's ratio, the powder's d over the cube of the mean susceptibility of 12.6, is 0.020 pm/V. The run bounds its own numerical error at 0.02 pm/V in an entry of d.", "The remaining notes are on the crystal's structure and ground state.", "At its size, the gap in r²SCAN is typically 20 to 40% too narrow, by our tests, and can be under half the real one."]}, "run_times": {"this_property": ["r²SCAN DFPT Raman tensors and χ⁽²⁾ with their ground state (12 atoms, 45 k-points, 300-point k-mesh for the density and further k-points of its own for the field's response): 18 min on 16 vCPUs (AMD EPYC)."]}}